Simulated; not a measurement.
{"formula": "Rb2NaVF6", "space_group": "R-3m", "property": "effective masses", "method": {"name": "r²SCAN+U without spin–orbit coupling or phonons, as the bare bands' conductivity masses, averaged over each edge's carriers at 300 K", "program": "The DFT code and BoltzTraP2 26.3.1"}, "notes": ["A carrier's mass is the harmonic mean over directions.", "The distance to the next band is the least at one k-point, among the states within 0.1 eV of the edge.", "A density-of-states mass is that of one band with both spins which would hold as many carriers.", "The moments are held in their order, which a real crystal may have lost at 300 K. Another order, even of nearly the same energy, can halve or double a heavy mass.", "Values are capped at 50 mₑ. A heavier mass is only rough, and the interpolation's noise can make it far too light.", "These masses can depend strongly on the U, and with the same U two codes differed by a quarter in one of our tests. Real carriers in such a crystal may hop as small polarons, which are left out.", "Coordinates of k are in the reciprocal axes of the conventional cell.", "The remaining notes are on the crystal's structure and ground state.", "In our tests on five chlorides and bromides, the gap in r²SCAN with a U was up to 1.5 eV too narrow. We have tested no fluoride, whose gap may be several eV too narrow.", "r²SCAN+U can choose the wrong magnetic order, or give one to a crystal that really has none.", "With a U, an order of the d orbitals can distort a crystal far more than it really does."], "caution": "Some of these results are doubtful; see the notes after them.", "structure": {"cell": {"a": 5.963, "c": 14.672}, "sites": [["Rb", "6c", 0, 0, 0.2492], ["Na", "3a", 0, 0, 0], ["V", "3b", 0, 0, 0.5], ["F", "18h", 0.1539, 0.8461, 0.577]], "relaxed_in": "r²SCAN+U (U = 1 eV on V)", "starting_structure": "a measured one from the Crystallography Open Database"}, "values": {"electron_mass_mₑ": "over 50", "electron_masses_by_direction_mₑ": {"in the ab plane": 47, "along c": "over 50"}, "electron_density_of_states_mass_mₑ": 12, "effective_density_of_conduction_states_at_300_K_per_cm3": 1.1e+21, "conduction_bottom_at": "Γ", "distance_to_the_next_conduction_band_of_its_spin_eV": 2.09, "distance_to_the_conduction_bottom_of_the_other_spin_eV": 1.24, "hole_mass_mₑ": 33, "hole_masses_by_direction_mₑ": {"in the ab plane": 28, "along c": "over 50"}, "hole_density_of_states_mass_mₑ": 17, "effective_density_of_valence_states_at_300_K_per_cm3": 1.8e+21, "valence_top_at": "zone-boundary point k = (0, 0.5, 1)", "distance_to_the_next_valence_band_of_its_spin_eV": 0.0, "distance_to_the_valence_top_of_the_other_spin_eV": "over 3"}, "ground_state": {"method": "r²SCAN+U", "program": "dft", "energy_above_hull_meV_per_atom": 0, "magnetic_order": "ferromagnetic", "kind_of_order_is_decided_in_this_method": false}, "notes_on_the_results": {"notes": ["Electrons, whose edge lies at Γ: 47.1 mₑ in the ab plane and 84 along c, with a harmonic mean of 55. Their density-of-states mass, that of one band with both spins which would hold as many carriers as all their valleys do, is 12.5 mₑ. At the edge's own wavevector, the next band of its spin lies 2.52 eV higher. Among the states within 0.1 eV of the edge, that vertical distance falls to about 2.09 eV. The other spin's edge lies about 1.24 eV higher.", "Holes, whose edge lies at the zone-boundary point k = (0, 0.5, 1): 27.5 mₑ in the ab plane and 53 along c, with a harmonic mean of 32.8. Their density-of-states mass, that of one band with both spins which would hold as many carriers as all their valleys do, is 17.4 mₑ. At the edge's own wavevector, the next band of its spin lies 0.11 eV lower. Among the states within 0.1 eV of the edge, that vertical distance falls to zero. The other spin's edge lies about 3.43 eV lower.", "The gap of these bands, 1.80 eV, is well under HSE06's, 3.62, but HSE06 can overstate the gaps of such compounds, so either may be the nearer.", "The remaining notes are on the crystal's structure and ground state.", "The crystal's structure is within 0.1 Å of space group Fm-3m.", "The crystal's relaxation began in space group Fm-3m with 10 atoms in the primitive cell, and didn't keep that symmetry.", "The magnetic order is undecided, since the lowest states are too close to rank with confidence.", "The gap depends on the order: in r²SCAN+U and on the same k-points, another state, with opposed spins and no net moment, has a gap that is 0.06 eV wider."], "on_the_method": {"known_error": "We have no test on magnets or on bands as narrow as its electrons' and holes', whose masses depend strongly on the functional and the U, and whose real carriers often hop as small polarons."}}, "run_times": {"this_property": ["r²SCAN+U single point with band energies, 4 runs (10 atoms, 400 k-points, spin-polarised): from 8 s (bands at 44 k-points) to 19 s (bands at 320 k-points) on 16 vCPUs (AMD EPYC), summing to 48 s.", "BoltzTraP2, band interpolation and Boltzmann transport (10 atoms, 3 bands, 56 irreducible k-points): 4 s on 4 vCPUs (AMD EPYC).", "Together these used 13 vCPU-minutes."]}}